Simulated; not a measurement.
{"formula": "C12H17ClO3", "space_group": "P-1", "property": "band gap", "method": {"name": "HSE06, without phonons or spin–orbit coupling, but for the values that name the coupling", "program": "dft", "known_error": "In our tests on crystals of molecules or rare-gas atoms, HSE06's gap was 2 to 4.6 eV narrower than our G₀W₀'s and 3.8 narrower than one measured band gap, though 0.3 above one edge of absorption."}, "notes": ["HSE06's band edges were sought on its k-mesh, at points where the ground state's bands lie at or near their edges, and where its own levels pointed to a narrower gap. So a place that symmetry doesn't fix is usually taken from those bands, and is only rough.", "Coordinates of k are in the reciprocal axes of the conventional cell."], "values": {"band_gap_eV": 5.23, "gap_type": "indirect, but nearly direct", "valence_top_at": "near k = (0.33, 0.13, −0.17)", "conduction_bottom_at": "near k = (−0.19, 0.31, 0.17)", "least_direct_gap_eV": 5.24, "least_direct_gap_at": "near k = (−0.27, 0.4, 0.17)", "band_gap_with_spin_orbit_eV": 5.23}, "structure": {"cell": {"a": 7.285, "b": 8.315, "c": 10.743, "alpha": 112.79, "beta": 89.68, "gamma": 110.12}, "sites": [["C", "2i", 0.0496, 0.1481, 0.1965], ["C", "2i", 0.085, 0.8472, 0.1632], ["C", "2i", 0.1228, 0.2269, 0.8043], ["C", "2i", 0.1335, 0.2092, 0.6586], ["C", "2i", 0.1438, 0.908, 0.7482], ["C", "2i", 0.1842, 0.0609, 0.228], ["C", "2i", 0.2175, 0.4397, 0.8936], ["C", "2i", 0.2573, 0.1255, 0.8202], ["C", "2i", 0.2754, 0.8083, 0.7653], ["C", "2i", 0.3062, 0.6668, 0.6385], ["C", "2i", 0.3274, 0.1887, 0.6181], ["C", "2i", 0.4272, 0.182, 0.7401], ["H", "2i", 0.0249, 0.1136, 0.088], ["H", "2i", 0.0783, 0.7957, 0.0523], ["H", "2i", 0.1066, 0.8688, 0.6391], ["H", "2i", 0.1217, 0.5074, 0.8763], ["H", "2i", 0.1743, 0.7852, 0.1967], ["H", "2i", 0.1655, 0.5479, 0.5935], ["H", "2i", 0.2171, 0.1135, 0.339], ["H", "2i", 0.2299, 0.4612, 1.0005], ["H", "2i", 0.2908, 0.0593, 0.5252], ["H", "2i", 0.3226, 0.1044, 0.1886], ["H", "2i", 0.3447, 0.7252, 0.5623], ["H", "2i", 0.3645, 0.5074, 0.8732], ["H", "2i", 0.3814, 0.1052, 0.9707], ["H", "2i", 0.4187, 0.6186, 0.66], ["H", "2i", 0.4145, 0.3048, 0.5923], ["H", "2i", 0.466, 0.68, 0.1934], ["H", "2i", 0.5051, 0.0846, 0.7098], ["O", "2i", 0.01, 0.2153, 0.5872], ["O", "2i", 0.3184, 0.1858, 0.96], ["O", "2i", 0.3527, 0.8456, 0.8787], ["Cl", "2i", 0.1728, 0.4037, 0.2725]], "relaxed_in": "r²SCAN+rVV10", "starting_structure": "a measured one from the Crystallography Open Database"}, "ground_state": {"method": "r²SCAN+rVV10", "program": "dft", "energy_above_hull_meV_per_atom": 150, "band_gap_eV": 3.93, "magnetic_order": "none"}, "notes_on_the_results": {"notes": ["Spin–orbit coupling doesn't change the gap in r²SCAN on this structure, and so is taken not to change HSE06's.", "The remaining notes are on the crystal's structure and ground state.", "Its volume ends 6% smaller than in the measured structure from which it began. The calculation leaves out thermal and zero-point expansion."]}, "run_times": {"this_property": ["HSE06 single point with band energies (66 atoms, 12 k-points, bands at 9 k-points): 46 s on 16 vCPUs (Intel Xeon).", "r²SCAN single point, 2 runs (66 atoms): 8 s (24 k-points) and 20 s (80 k-points) on 16 vCPUs (Intel Xeon).", "r²SCAN single point with band energies, 2 runs (66 atoms, 24 k-points): 32 s (bands at 53 k-points) and 34 s (bands at 95 k-points) on 16 vCPUs (Intel Xeon).", "r²SCAN+SOC single point with band energies (66 atoms, 24 k-points, with a search for the band edges over many further k-points): 52 s on 16 vCPUs (Intel Xeon).", "Together these used 51 vCPU-minutes.", "Of these, the runs added for a study of the band edges with spin–orbit coupling (methods run: r²SCAN, r²SCAN+SOC) used 39 vCPU-minutes.", "A calculation may also rest on runs that weren't added for it."]}}